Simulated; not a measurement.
{"formula": "SrCuGa2Si", "space_group": "Imm2", "property": "orbital make-up of the electronic states", "method": {"name": "r²SCAN, with Löwdin's projections of the states", "program": "our DFT code", "known_error": "In our tests on 61 crystals, our DFT code and VASP agreed within 0.05 eV on a centre and 1 point on a share nine times in ten, but another choice of orbitals often changes a share by 10 to 60% of itself, and typically moves a centre by 0.1 eV, or by 0.3 for an early metal's d and 0.7 for a metal's p."}, "notes": ["Our DFT code projects the states on free atoms' orbitals, made orthogonal by Löwdin's method, and our own script averages over energy, so counts and shares are approximate.", "A shell's centre is the mean energy of the middle 80% of its filled states, over all its element's atoms, and its marks are the means around their 10% and 90% points. Its count includes its share of the bonds, so a formally empty shell has one too.", "Energies are from the Fermi level, and states are counted down to −12 eV, or −17 for Ga 4s, Ga 4p and Si 3p. A shell may have gaps between its marks, so its centre is a mean and needn't be a level. Weight in a distant band can pull a mark far out, and the centre too.", "Densities of states are of both spins, and are converged to about 5%, except beside narrow peaks and in dips. Those at the Fermi level are averaged over about 0.1 eV, so beside a steep edge they take in its tail.", "The rest of the states lies in shells that aren't named, such as most elements' outer s, or in no orbital, as between the atoms. Most metals' empty p shells aren't projected on, so their neighbours' counts and shares take in part of that weight.", "The empty d shell of Sr is projected on for the shares, and not for the counts.", "The d shell of Sr is wide enough to take in part of the neighbours' states, so its weight at the Fermi level can be too high."], "values": {"filled_shells": {"Cu 3d": {"electrons_per_atom": 9.7, "centre_eV": -3.29, "lower_mark_eV": -4.0, "upper_mark_eV": -2.3}, "Ga 4s": {"electrons_per_atom": 1.1, "centre_eV": -7.09, "lower_mark_eV": -10.1, "upper_mark_eV": -2.5}, "Ga 4p": {"electrons_per_atom": 2.5, "centre_eV": -3.46, "lower_mark_eV": -8.3, "upper_mark_eV": -0.8}, "Si 3p": {"electrons_per_atom": 3.3, "centre_eV": -3.24, "lower_mark_eV": -6.8, "upper_mark_eV": -0.9}}, "states_at_the_fermi_level_per_eV_per_atom": 0.22, "mean_states_per_eV_per_atom_in_ranges_from_the_fermi_level": {"−1.5 to 0 eV": 0.37, "−0.3 to 0 eV": 0.26, "0 to 0.3 eV": 0.2, "0 to 1.5 eV": 0.28}, "shares_at_the_fermi_level_percent": {"Ga 4p": 37, "Sr 4d": 22, "Si 3p": 17, "Cu 3d": 8, "Ga 4s": 5, "the rest": 10}, "states_at_the_fermi_level_per_eV_per_atom_of_its_element": {"Sr 4d": 0.25, "Cu 3d": 0.087, "Ga 4s": 0.028, "Ga 4p": 0.2, "Si 3p": 0.19}}, "structure": {"cell": {"a": 4.182, "b": 4.258, "c": 10.597}, "sites": [["Sr", "2a", 0, 0, 0], ["Cu", "2b", 0, 0.5, 0.2589], ["Ga", "2a", 0, 0, 0.6185], ["Ga", "2b", 0, 0.5, 0.7492], ["Si", "2a", 0, 0, 0.3813]], "relaxed_in": "r²SCAN", "starting_structure": "a calculated one from the Alexandria database"}, "ground_state": {"method": "r²SCAN", "program": "our DFT code", "energy_above_hull_meV_per_atom": 41, "magnetic_order": "none"}, "notes_on_the_results": {"notes": ["Within 1.5 eV of the Fermi level the density of states, per eV and atom and averaged over about 0.1 eV, is highest (0.60) at −1.45 eV. Within 1.5 eV of the Fermi level it is lowest (0.18) at +0.30 eV."]}, "run_times": {"this_property": ["Our DFT code, r²SCAN single point with density of states, 2 runs (5 atoms, 9×9×9 k-mesh, 17×17×17 k-mesh for the density of states): 23 to 29 s each on 16 vCPUs (AMD EPYC).", "Of these, the runs added for the analysis of the shells (methods run: r²SCAN) used 6.1 vCPU-minutes.", "Of these, the runs added for the analysis of the Fermi level (methods run: r²SCAN) used 7.7 vCPU-minutes.", "A calculation may also rest on runs that weren't added for it."]}}